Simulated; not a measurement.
{"formula": "Sr2ZrO4", "space_group": "I4/mmm", "property": "Bader charges", "method": {"name": "r²SCAN, with Bader's analysis of the density", "program": "our DFT code", "known_error": "In our tests on over 100 crystals, our DFT code's and VASP's mean charges of an element differed by 0.01 e in the median, and by about 0.3 e at most, in perchlorates, where our DFT code's match a calculation with all the electrons."}, "notes": ["A Bader charge is not an oxidation state: in a salt it's usually smaller, and in an alloy it also counts how the atoms share the space.", "Our own script averages the atoms' charges, and gives any maximum of the density on a bond between two like atoms of a non-metal or metalloid to those atoms.", "The remaining notes are on the crystal's structure and ground state.", "The gap in r²SCAN is typically 20 to 30% too narrow, by our tests."], "caution": "The crystal's structure or ground state is in some doubt; see the notes after the results.", "structure": {"cell": {"a": 4.12, "c": 12.752}, "sites": [["Sr", "4e", 0, 0, 0.3528], ["Zr", "2a", 0, 0, 0], ["O", "4c", 0, 0.5, 0], ["O", "4e", 0, 0, 0.1653]], "relaxed_in": "r²SCAN", "starting_structure": "a calculated one from the Materials Project"}, "values": {"mean_charges_e": {"Sr": 1.6, "Zr": 2.62, "O": -1.46}, "mean_basin_volumes_Å3": {"Sr": 17.7, "Zr": 9.6, "O": 15.8}}, "ground_state": {"method": "r²SCAN", "program": "our DFT code", "energy_above_hull_meV_per_atom": 34, "magnetic_order": "none"}, "notes_on_the_results": {"notes": ["The remaining notes are on the crystal's structure and ground state.", "Another structure of this formula, one built by analogy in space group P4_2/ncm, lies 20 meV per atom below the crystal."]}, "run_times": {"this_property": ["Our DFT code, r²SCAN single point with Bader charges (7 atoms, 400 k-points): 8 s on 4 vCPUs (AMD EPYC)."]}}